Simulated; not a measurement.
{"formula": "InUCl5", "space_group": "C2/c", "property": "orbital make-up of the electronic states", "method": {"name": "r²SCAN+U (U = 1 eV on uranium), with Löwdin's projections of the states", "program": "dft", "known_error": "We haven't tested it with a U on an f shell, and without a U another choice of orbitals often changes a share by 10 to 60% of itself, and typically moves a centre by 0.1 eV, or by 0.3 for an early metal's d and 0.7 for a metal's p."}, "notes": ["The DFT code projects the states on free atoms' orbitals, made orthogonal by Löwdin's method, and our own script averages over energy, so counts and shares are approximate.", "A shell's centre is the mean energy of the middle 80% of its filled states, over all its element's atoms, and its marks are the means around their 10% and 90% points. Its count includes its share of the bonds, so a formally empty shell has one too.", "Energies are from the valence-band top, and states are counted down to −12 eV, or −17 for In 5s, In 5p, U 6d and Cl 3p. A shell may have gaps between its marks, so its centre is a mean and needn't be a level. Weight in a distant band can pull a mark far out, and the centre too.", "The U lowers the filled states of the shell that it acts on and raises the empty ones, so these figures depend on its size.", "In reality the 5f states of U are much changed by spin–orbit coupling and by correlation, which are left out, so their figures are only a rough guide.", "The shares of the highest filled and the lowest empty state are means over any states that are degenerate with them. Those within 0.3 eV can differ, since a flatter band nearby can outweigh that state.", "The rest of the states lies in shells that aren't named, such as most elements' outer s, or in no orbital, as between the atoms. Most metals' empty p shells aren't projected on, so their neighbours' counts and shares take in part of that weight.", "The d shell of U is wide enough to take in part of the neighbours' states, so its weight in the filled states can be too high.", "These states are calculated without spin–orbit coupling, which would split In 5p.", "The remaining notes are on the crystal's structure and ground state.", "The ground state's moments on uranium are the spins alone, without the orbital moments that spin–orbit coupling brings. The real moments on uranium, and their order, may be quite different, or they may vanish.", "In our tests on UO₂, CeO₂ and CeF₃, the gap in r²SCAN+U was about 1 to 3 eV too narrow (against the measured gaps in Chen and Kaltsoyannis, J. Phys. Chem. C 126, 11426, 2022; Lukens et al., Chemical Science, 2023; and Itoh et al., Journal of Luminescence, 2009).", "With spin–orbit coupling a gap in r²SCAN+U is usually too narrow, so it needn't be nearer the real one than the gap without.", "r²SCAN+U can choose the wrong magnetic order, or give one to a crystal that really has none."], "caution": "The crystal's structure or ground state is in some doubt; see the notes after the results.", "values": {"filled_shells": {"In 5s": {"electrons_per_atom": 1.9, "centre_eV": -1.72, "lower_mark_eV": -4.3, "upper_mark_eV": -0.2}, "In 5p": {"electrons_per_atom": 0.6, "centre_eV": null, "lower_mark_eV": null, "upper_mark_eV": -1.4}, "U 6d": {"electrons_per_atom": 2.1, "centre_eV": null, "lower_mark_eV": null, "upper_mark_eV": -2.2}, "U 5f": {"electrons_per_atom": 2.8, "centre_eV": -0.79, "lower_mark_eV": -2.5, "upper_mark_eV": -0.1}, "Cl 3p": {"electrons_per_atom": 5.3, "centre_eV": -2.43, "lower_mark_eV": -3.7, "upper_mark_eV": -1.5}}, "shares_within_0.3_eV_of_the_valence_band_top_percent": {"U 5f": 69, "Cl 3p": 19, "In 5s": 10, "In 5p": 1, "the rest": 1}, "shares_within_0.3_eV_of_the_conduction_band_bottom_percent": {"U 5f": 92, "Cl 3p": 6, "In 5p": 1, "the rest": 1}, "shares_of_the_highest_filled_state_percent": {"U 5f": 48, "Cl 3p": 27, "In 5s": 24, "In 5p": 1, "the rest": 1}, "shares_of_the_lowest_empty_state_percent": {"U 5f": 93, "Cl 3p": 6, "In 5p": 1, "the rest": 1}}, "structure": {"cell": {"a": 11.321, "b": 8.924, "c": 10.492, "beta": 108.95}, "sites": [["In", "4e", 0, 0.4801, 0.25], ["U", "4a", 0, 0, 0], ["Cl", "4e", 0, 0.0894, 0.25], ["Cl", "8f", 0.0571, 0.2778, 0.5746], ["Cl", "8f", 0.2335, 0.0652, 0.0669]], "relaxed_in": "r²SCAN+U (U = 1 eV on uranium)", "starting_structure": "a calculated one from the Alexandria database"}, "ground_state": {"method": "r²SCAN+U", "program": "dft", "energy_above_hull_meV_per_atom": 101, "magnetic_order": "antiferromagnetic", "kind_of_order_is_decided_in_this_method": false}, "notes_on_the_results": {"notes": ["Part of In 5p lies far down, among the s bands, which pull its lower mark down to −14.4 eV, and can pull its centre too, which comes out at −4.85 eV, so neither is given as a value.", "Part of U 6d lies far down, among the s bands, which pull its lower mark down to −14.7 eV, and can pull its centre too, which comes out at −5.19 eV, so neither is given as a value.", "The remaining notes are on the crystal's structure and ground state.", "The magnetic order is undecided, since the lowest states are too close to rank with confidence.", "The gap depends on the order: in r²SCAN+U and on the same k-points, another state, with a net moment of 2.0 μB per formula unit, has a gap that is 0.15 eV narrower.", "The electrons with a U may settle in several states, and this is the lowest that a search found in this cell."]}, "run_times": {"this_property": ["r²SCAN+U single point with density of states (14 atoms, 48 k-points, 384-point k-mesh for the density of states, spin-polarised): 3.2 min on 16 vCPUs (Intel Xeon)."]}}